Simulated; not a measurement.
{"material": "amorphous As₃₁Ge₇Se₆₂", "family": "infrared chalcogenide glasses", "design": {"base": "Se", "second": "Ge", "second_percent": 7, "third": "As", "third_percent": 31, "fourth": null, "fourth_percent": 0}, "nominal_atomic_percent": {"As": 31.0, "Ge": 7.0, "Se": 62.0}, "method": "A learned potential (a NEP) cooled 6 melts of about 100 atoms (starting temperature 1200 K) at 0.7 K/ps, under 0.3 GPa, and another, PET-MAD, annealed them. r²SCAN+rVV10 then relaxed each glass's atoms and volume at 0 K. The melts were cooled under a load, which was chosen to bring six trial glasses near their measured densities. So fast a quench leaves more disorder than a real glass has, and the composition may really crystallise or unmix. VASP then calculated the cells in r²SCAN+rVV10 at one k-point, without spin. A cell counts as relaxed if no force is over 0.15 eV/Å. A learned potential proposes how the ions follow a strain or a field, and directions in which it slides are pinned. That can leave one cell's modulus a fifth too high. The moduli are Voigt's averages, an upper bound. Neighbours are counted within 0.4 Å of the sum of their covalent radii but not across four-membered rings, and their means are over the atoms. The mean bond length averages each kind of bond's median. The formation energy is from the elements' crystals and molecules, whose runs had their own cutoff and k-meshes, with no correction. The electrons' responses are plain r²SCAN's. The spectrum is of independent electrons on a finer mesh, with the empty bands raised by HSE06's shift. Tauc's line is fitted where α is 100,000 to 400,000 per cm. The index is at 1550 nm, from that spectrum alone. The index leaves out the defects' absorption, below the Tauc gap or under 0.25 eV in r²SCAN. A nearly gapless cell's index can be a fifth from the others'.", "check_against_measurements": {"summary": "Against measurements on chalcogenide films and glasses, this method's mean error, and its root-mean-square error in a change, were: density 3% low and 4% (32 cases, and 1 with no value); Young's modulus 14% low and 20% (32 cases); index 7% high and 11% (18 cases); dielectric constant κ 4% high and 24% (8 cases, and 2 with no value); Tauc gap 22% low and 29% (27 cases). Over amorphous materials of all sorts, they were 1% high and 2% for 50 bond lengths, and 1% high and 13% for 53 coordination numbers. Between like materials the Tauc gap did no better than predicting no change. There were too few cases to judge dielectric constant κ. No formation energy or thermal conductivity was compared.", "properties": {"density": {"bar": "met", "least_change_taken_as_resolved": "10%"}, "Young's modulus": {"bar": "missed, with an error in a change of 20%, against a bar of 13% and 44% for predicting no change", "least_change_taken_as_resolved": "22%"}, "refractive index": {"bar": "missed, with an error in a change of 11%, against a bar of 3.5% and 22% for predicting no change", "least_change_taken_as_resolved": "13%"}, "mean bond length": {"bar": "missed, with an error in a change of 2.7% among films, against a bar of 2% and 22% for predicting no change", "least_change_taken_as_resolved": "4%"}, "mean coordination number": {"bar": "missed, with an error in a change of 13% (15% among films), against a bar of 10% and 69% for predicting no change", "least_change_taken_as_resolved": "17%"}}, "failed": {"Tauc gap, between like materials": "an error in a change of 29%, against a bar of 9% and 24% for predicting no change"}}, "remarks": ["Tauc's line is fitted to the cells' mean r²SCAN spectrum of independent electrons, raised by that much, where α is 100,000 to 400,000 cm⁻¹."], "density_g_per_cm3": {"mean": 4.287, "standard_error": 0.037, "cells": 6}, "youngs_modulus_gpa": {"mean": 13.019, "standard_error": 0.308, "cells": 6}, "refractive_index": {"mean": 2.692, "standard_error": 0.034, "cells": 4}, "static_dielectric_constant": {"mean": 9.722, "standard_error": 0.296, "cells": 3}, "tauc_gap_ev": {"mean": 1.73, "standard_error": 0.069, "cells": 4}, "mean_coordination": {"mean": 2.453, "standard_error": 0.003, "cells": 6}, "mean_bond_length_angstrom": {"mean": 2.414, "standard_error": 0.001, "cells": 6}, "formation_energy_ev_per_atom": {"mean": -0.068, "standard_error": 0.003, "cells": 6}, "reuss_lower_bound_on_youngs_modulus_gpa": 10.458, "neighbours": {"As": {"As": {"number": 0.215, "median_distance_angstrom": 2.509}, "Se": {"number": 2.79, "median_distance_angstrom": 2.425}}, "Ge": {"As": {"number": 0.024, "median_distance_angstrom": 2.443}, "Se": {"number": 3.976, "median_distance_angstrom": 2.379}}, "Se": {"As": {"number": 1.395, "median_distance_angstrom": 2.425}, "Ge": {"number": 0.449, "median_distance_angstrom": 2.379}, "Se": {"number": 0.156, "median_distance_angstrom": 2.357}}}, "spectrum": {"note": "Near and below the gap it includes the defect states that so fast a quench leaves.", "photon_energy_ev": [0.7, 1.2, 1.7, 2.2, 2.7, 3.2, 3.7, 4.2, 4.7], "epsilon_2": [1.374, 0.454, 0.331, 1.76, 4.463, 7.038, 8.191, 8.829, 8.914]}, "notes_on_the_results": {"remarks": ["Cell 3 gave no response to a field. Its gap in r²SCAN is under 0.25 eV, which is too narrow for a finite field.", "HSE06's highest filled and lowest empty levels at Γ, which may be a defect's, lie 1.72, 1.25, 0.14, 1.76 eV apart in the cells. It puts the six levels on each side of the gap 0.51 eV further apart, on average, than r²SCAN does.", "The cells' own indices are 2.701, 2.725, 2.594, 2.748, and those cells' mean density is 4.291 g/cm³."]}, "run_times": ["melt and quench on a learned NEP in LAMMPS, and an anneal on PET-MAD-S 1.6, 6 runs (97 to 103 atoms): 962 to 1,204 s each on 4 vCPUs (AMD EPYC).", "r²SCAN+rVV10 relaxation in VASP, 6 runs (97 to 103 atoms): 338 to 2,059 s each on 16 vCPUs (AMD EPYC, Intel Xeon).", "r²SCAN response to a field in VASP, 3 runs (97 to 103 atoms): 1,924 to 2,221 s each on 16 vCPUs (AMD EPYC).", "r²SCAN+rVV10 force constants in VASP, 3 runs (97 to 103 atoms): 623 to 810 s each on 16 vCPUs (AMD EPYC).", "r²SCAN+rVV10 elastic constants in VASP, 6 runs (97 to 103 atoms): 847 to 1,156 s each on 16 vCPUs (AMD EPYC, Intel Xeon).", "HSE06 levels in VASP, 4 runs (97 to 103 atoms): 161 to 304 s each on 16 vCPUs (AMD EPYC, Intel Xeon).", "r²SCAN optical spectrum in VASP, 4 runs (97 to 103 atoms): 365 to 604 s each on 16 vCPUs (AMD EPYC, Intel Xeon).", "r²SCAN response to a field in VASP, with no result: 161 s on 16 vCPUs (AMD EPYC)."]}